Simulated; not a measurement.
{"formula": "Zn2Ti2SnO7", "space_group": "Cmcm", "property": "refractive index and optical absorption", "method": {"name": "r²SCAN by independent particles, moved to HSE06's gap, without excitons, local fields, phonons or spin–orbit coupling", "program": "dft", "known_error": "In our tests on 54 crystals with direct gaps over 1.2 eV, it missed the refractive index measured below the gap by 3% on average, while Abbe numbers were about a quarter too high, and absorption near the edge was often only half the measured."}, "notes": ["The onsets share the error of HSE06's gap. In our tests on 25 oxides of early transition metals to which it gave 2 to 4 eV, HSE06 missed the measured gap, mostly an edge of absorption, by 0.4 eV on average, and was usually too wide.", "Coordinates of k are in the reciprocal axes of the conventional cell.", "The remaining notes are on the crystal's structure and ground state.", "The gap in r²SCAN is typically 20 to 30% too narrow, by our tests."], "structure": {"cell": {"a": 14.017, "b": 7.145, "c": 6.522}, "sites": [["Zn", "8e", 0.1945, 0, 0], ["Ti", "8g", 0.1162, 0.3653, 0.25], ["Sn", "4c", 0, 0.8146, 0.25], ["O", "4c", 0, 0.5113, 0.25], ["O", "8g", 0.2301, 0.4868, 0.25], ["O", "16h", 0.1136, 0.2233, 0.0238]], "relaxed_in": "r²SCAN", "starting_structure": "a calculated one from the Alexandria database"}, "values": {"refractive_index_at_long_wavelengths": 2.1, "electronic_permittivity": 4.41, "refractive_index_at_589_nm": 2.18, "refractive_index_at_589_nm_by_polarisation": {"along a": 2.15, "along b": 2.11, "along c": 2.27}, "birefringence_at_long_wavelengths": 0.146, "birefringence_at_589_nm": 0.164, "abbe_number": 19, "onset_of_direct_absorption_at_1_per_μm_eV": 3.69, "onset_above_band_gap_eV": 0.17, "onset_of_direct_absorption_at_10_per_μm_eV": 4.16, "direct_absorption_at_589_nm_per_μm": 0, "efficiency_of_an_ideal_solar_cell_0.5_μm_thick_by_direct_absorption_percent": 0.5}, "ground_state": {"method": "r²SCAN", "program": "dft", "energy_above_hull_meV_per_atom": 112, "magnetic_order": "none"}, "notes_on_the_results": {"notes": ["Every transition is moved up by 0.83 eV, which makes the least direct gap 3.69 eV, as in HSE06. The band gap in HSE06 is 3.52 eV, and without phonons nothing is absorbed between the two.", "The transition across r²SCAN's least direct gap, at the zone-boundary point k = (0.5, 0.5, 0), is weak: its Kane energy 2|p|²/m is 0.58 eV, as a mean over polarisations (0.04 along a, 1.7 along b and 0.00 along c). The first transition at that point whose mean Kane energy is 1 eV or more lies 1.96 eV higher.", "Some polarisation reaches 1 per μm at 3.69 eV, and at 4.02 eV all of them do, a spread of 0.32 eV. By axis, it is first reached at 3.92 eV along a, 3.69 eV along b and 4.02 eV along c.", "Up to 11 eV, the mean ε₂, smoothed by 0.1 eV, has peaks of 2.8 at 4.3 eV, 2.8 at 4.8 eV, 6.5 at 7.2 eV and 5.4 at 8.6 eV."]}, "run_times": {"this_property": ["HSE06 single point with band energies (24 atoms, 36 k-points, bands at 4 k-points): 30 s on 16 vCPUs (AMD EPYC).", "r²SCAN single point with independent-particle optics (24 atoms, 48 k-points, 195 bands, k·p interpolation between the k-points): 1.9 min on 4 vCPUs (AMD EPYC).", "r²SCAN single point with independent-particle optics (24 atoms, 48 k-points, 1 k-point for the optics, 58 empty bands): 34 s on 4 vCPUs (AMD EPYC).", "Together these used 18 vCPU-minutes."]}}